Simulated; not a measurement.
{"formula": "SrAg2BiF8", "space_group": "P-1", "property": "phonon spectrum", "method": {"name": "harmonic phonons by finite displacements in r²SCAN", "program": "Our DFT code for the forces and phonopy 4.13 for the interpolation, with our own scripts for the force constants and sums", "known_error": "In our tests of r²SCAN, 11 of 136 crystals with a measured structure had an imaginary mode, and in 7 crystals whose lowest mode was at 20i to 73i cm⁻¹, VASP's lay within 9 cm⁻¹ of it."}, "notes": ["The force constants are from frozen waves at 8 distinct wavevectors, on a superlattice that is at least 8 Å across. The softest waves were calculated again with more k-points.", "The electrons are smeared by 0.15 eV, which weakens any anomaly that comes from the Fermi surface.", "The zone's boundary is listed only where a wave doubles the cell.", "The k-points can move a metal's low modes far: in our tests a denser mesh raised one by half in one metal, and made a large imaginary one real in another.", "The spectrum is that of this magnetic state, and weak moments that the real metal lacks could hide an instability.", "The dispersion's lines are in the reciprocal axes of the conventional cell, and run from Γ up to the wave that doubles the primitive cell. A point with * is interpolated, which is least sure for the lowest branches, and can make a real mode imaginary. On a superlattice under 10 Å across, a low mode with * can be off by half or more, as one was in our test of HfVGe.", "A negative frequency is an imaginary one.", "Wavevectors q are in the reciprocal axes of the conventional cell.", "The vibrations are calculated without spin–orbit coupling, which can shift them with such heavy atoms.", "The remaining notes are on the crystal's structure and ground state.", "Without a U, r²SCAN can turn an insulating oxide or halide with moments into a metal.", "r²SCAN can give a metal moments that are too large, or that the real one lacks, and can choose the wrong order."], "caution": "Some of these results are doubtful; see the notes after them.", "structure": {"cell": {"a": 4.069, "b": 5.599, "c": 7.982, "alpha": 85.32, "beta": 90.01, "gamma": 87}, "sites": [["Ag", "2i", 0.4927, 0.4965, 0.2446], ["Sr", "1a", 0, 0, 0], ["Bi", "1b", 0, 0, 0.5], ["F", "2i", 0.0287, 0.7571, 0.7518], ["F", "2i", 0.0318, 0.7519, 0.2809], ["F", "2i", 0.4773, 0.2362, 0.4773], ["F", "2i", 0.4791, 0.2548, 0.98]], "relaxed_in": "r²SCAN", "starting_structure": "a calculated one from the Alexandria database"}, "values": {"has_imaginary_modes": true, "most_imaginary_frequency_cm-1": -56, "most_imaginary_at": "q = (1/2, 0, 0)", "highest_frequency_cm-1": 411, "optical_frequencies_at_gamma_cm-1": [39, 57, 68, 79, 93, 96, 108, 110, 115, 119, 124, 151, 155, 163, 170, 179, 198, 204, 219, 225, 227, 240, 243, 251, 258, 271, 273, 287, 305, 308, 328, 371, 399], "frequencies_at_zone_boundary_cm-1": {"q = (1/2, 0, 0)": [-56, 36, 61, 61, 71, 75, 76, 94, 99, 112, 117, 121, 122, 144, 150, 161, 167, 174, 184, 202, 210, 211, 216, 223, 235, 240, 247, 255, 269, 285, 288, 296, 322, 331, 335, 411], "q = (0, 1/2, 0)": [-51, 43, 54, 57, 58, 63, 68, 82, 93, 109, 109, 129, 146, 149, 153, 162, 173, 177, 180, 189, 196, 204, 223, 231, 235, 247, 253, 260, 266, 276, 288, 303, 305, 306, 363, 400], "q = (1/2, 1/2, 0)": [-37, 49, 58, 60, 70, 76, 83, 88, 114, 123, 136, 149, 151, 158, 167, 171, 176, 181, 193, 200, 202, 211, 216, 229, 229, 242, 248, 260, 264, 272, 285, 308, 312, 320, 323, 404], "q = (1/2, 0, 1/2)": [11, 38, 48, 64, 76, 77, 79, 90, 94, 100, 110, 127, 131, 150, 152, 159, 166, 182, 199, 199, 204, 206, 218, 224, 234, 237, 240, 249, 252, 285, 291, 310, 318, 336, 340, 411], "q = (0, 0, 1/2)": [17, 35, 43, 55, 59, 64, 74, 93, 94, 94, 108, 121, 128, 130, 141, 159, 163, 177, 184, 191, 197, 216, 224, 234, 237, 249, 252, 254, 268, 273, 289, 297, 303, 334, 373, 401], "q = (1/2, 1/2, 1/2)": [30, 55, 59, 70, 74, 96, 97, 103, 108, 111, 119, 133, 135, 149, 164, 173, 180, 180, 189, 207, 211, 216, 217, 226, 235, 240, 249, 250, 262, 264, 280, 310, 315, 321, 333, 404], "q = (0, 1/2, 1/2)": [31, 53, 54, 63, 68, 70, 75, 85, 90, 93, 114, 119, 146, 151, 156, 163, 167, 177, 182, 188, 194, 213, 219, 222, 239, 254, 256, 260, 268, 273, 279, 298, 306, 320, 363, 397]}, "dispersion_cm-1": {"(ζ, 0, 0)": {"ζ = 0": [0, 0, 0, 39, 57, 68, 79, 93, 96, 108, 110, 115, 119, 124, 151, 155, 163, 170, 179, 198, 204, 219, 225, 227, 240, 243, 251, 258, 271, 273, 287, 305, 308, 328, 371, 399], "ζ = 1/4*": [-19, 25, 43, 61, 71, 73, 78, 85, 94, 107, 110, 116, 135, 142, 148, 159, 168, 172, 177, 186, 199, 204, 220, 226, 240, 245, 252, 265, 272, 282, 295, 303, 318, 324, 356, 397], "ζ = 1/2": [-56, 36, 61, 61, 71, 75, 76, 94, 99, 112, 117, 121, 122, 144, 150, 161, 167, 174, 184, 202, 210, 211, 216, 223, 235, 240, 247, 255, 269, 285, 288, 296, 322, 331, 335, 411]}, "(0, ζ, 0)": {"ζ = 0": [0, 0, 0, 39, 57, 68, 79, 93, 96, 108, 110, 115, 119, 124, 151, 155, 163, 170, 179, 198, 204, 219, 225, 227, 240, 243, 251, 258, 271, 273, 287, 305, 308, 328, 371, 399], "ζ = 1/4*": [-12, 27, 48, 55, 65, 70, 75, 85, 89, 96, 117, 124, 126, 140, 156, 162, 169, 172, 184, 191, 206, 212, 224, 227, 231, 237, 254, 257, 267, 277, 286, 299, 305, 327, 367, 400], "ζ = 1/2": [-51, 43, 54, 57, 58, 63, 68, 82, 93, 109, 109, 129, 146, 149, 153, 162, 173, 177, 180, 189, 196, 204, 223, 231, 235, 247, 253, 260, 266, 276, 288, 303, 305, 306, 363, 400]}, "(0, 0, ζ)": {"ζ = 0": [0, 0, 0, 39, 57, 68, 79, 93, 96, 108, 110, 115, 119, 124, 151, 155, 163, 170, 179, 198, 204, 219, 225, 227, 240, 243, 251, 258, 271, 273, 287, 305, 308, 328, 371, 399], "ζ = 1/4*": [17, 23, 36, 42, 55, 67, 82, 88, 95, 98, 114, 115, 124, 129, 146, 156, 164, 172, 179, 198, 200, 214, 223, 235, 241, 246, 252, 253, 270, 273, 288, 301, 304, 332, 372, 400], "ζ = 1/2": [17, 35, 43, 55, 59, 64, 74, 93, 94, 94, 108, 121, 128, 130, 141, 159, 163, 177, 184, 191, 197, 216, 224, 234, 237, 249, 252, 254, 268, 273, 289, 297, 303, 334, 373, 401]}}, "density_of_states": {"bin_width_cm-1": 25, "percent_of_modes": [1, 4, 10, 9, 8, 7, 9, 8, 9, 9, 8, 5, 7, 2, 2, 2, 1], "percent_imaginary": 1.0}, "mean_frequency_cm-1": null, "zero_point_energy_meV_per_atom": null, "vibrational_entropy_J_per_K_mol_atoms": null, "isochoric_heat_capacity_J_per_K_mol_atoms": null}, "ground_state": {"method": "r²SCAN", "program": "our DFT code", "energy_above_hull_meV_per_atom": 37, "magnetic_order": "ferromagnetic", "kind_of_order_is_decided_in_this_method": false}, "notes_on_the_results": {"notes": ["There are imaginary modes at 3 of the 8 wavevectors that were calculated. The lowest calculated mode is 56i cm⁻¹ at q = (1/2, 0, 0). It has 77% of its kinetic energy on F and 12% on Ag. F moves furthest. So in r²SCAN the crystal would distort at 0 K, but that functional can invent such a mode in a magnetic metal. In our test it gave a stable ferromagnet (hcp Co) a mode of about 250i cm⁻¹ in two codes, where PBEsol has a real one at 266 cm⁻¹.", "The sums over the modes don't count as values, since they need every mode to be real. With every imaginary mode, which is 1.0% of all, taken as a real one of the same size, the sums over the zone give a mean frequency of 184 cm⁻¹, a zero-point energy of 34.2 meV per atom, and at 298 K an entropy of 33.3 and a heat capacity of 23.0 J/(K·mol of atoms). The lowest gap in the spectrum runs from 373 to 389 cm⁻¹.", "It's calculated as a metal, without LO–TO splitting, so if the real crystal has a gap, the top of each band of modes may be too low.", "The forces are those of its calculated ferromagnetic order at 0 K.", "The remaining notes are on the crystal's structure and ground state.", "The magnetic order is undecided, since the lowest states are too close to rank with confidence.", "The ground state's Fermi level lies about 0.2 eV above a gap of about 0.4 eV, with 1 electron between them for every 12 atoms, and about 0.2 eV below a gap of about 3.6 eV, with 1 hole between them for every 12 atoms."]}, "run_times": {"this_property": ["Our DFT code, r²SCAN single point, 299 runs (spin-polarised): from 35 s (12 atoms, 384 k-points) to 5.3 min (24 atoms, 480 k-points) on 16 vCPUs, summing to 12 h.", "phonopy, phonon spectrum and thermal properties from given force constants (12 atoms): 2 s on 4 vCPUs (AMD EPYC).", "phonopy, phonon density of states from given force constants (12 atoms): 2 s on 4 vCPUs (AMD EPYC).", "phonopy, phonon dispersion from given force constants (12 atoms): 2 s on 4 vCPUs (AMD EPYC).", "Together these used 192 vCPU-hours."]}}